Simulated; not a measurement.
{"formula": "Hf4SnC2P", "space_group": "P-6m2", "property": "Bader charges", "method": {"name": "r²SCAN, with Bader's analysis of the density", "program": "our DFT code", "known_error": "In our tests on over 100 crystals, our DFT code's and VASP's mean charges of an element differed by 0.01 e in the median, and by about 0.3 e at most, in perchlorates, where our DFT code's match a calculation with all the electrons."}, "notes": ["Sites are numbered by element in the order of the structure's list, and are given only where an element's atoms differ by 0.05 e or more.", "A Bader charge is not an oxidation state: in a salt it's usually smaller, and in an alloy it also counts how the atoms share the space.", "Our own script averages the atoms' charges, and gives any maximum of the density on a bond between two like atoms of a non-metal or metalloid to those atoms.", "Electrons between the atoms, as in an electride, count as an atom's unless the density has a maximum there.", "The values leave out spin–orbit coupling."], "structure": {"cell": {"a": 3.377, "c": 13.18}, "sites": [["Hf", "2g", 0, 0, 0.3668], ["Hf", "2h", "1/3", "2/3", 0.1797], ["Sn", "1a", 0, 0, 0], ["C", "2i", "2/3", "1/3", 0.2706], ["P", "1d", "1/3", "2/3", 0.5]], "relaxed_in": "r²SCAN", "starting_structure": "a calculated one from the Open Quantum Materials Database"}, "values": {"mean_charges_e": {"Hf": 1.77, "Sn": -1.0, "C": -2.24, "P": -1.61}, "charges_of_unlike_sites_e": {"Hf1": 1.88, "Hf2": 1.66}, "mean_basin_volumes_Å3": {"Hf": 13.0, "Sn": 28.1, "C": 14.6, "P": 20.9}}, "ground_state": {"method": "r²SCAN", "program": "our DFT code", "energy_above_hull_meV_per_atom": 27, "magnetic_order": "none"}, "run_times": {"this_property": ["Our DFT code, r²SCAN single point with Bader charges (8 atoms, 900 k-points): 44 s on 4 vCPUs (AMD EPYC)."]}}